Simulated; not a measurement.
{"formula": "NbCoP", "space_group": "Pnma", "property": "magnetic ground state among collinear orders", "method": {"name": "r²SCAN", "program": "dft", "known_error": "On metals of V to Ni other than oxides and halides in our tests, it told rightly whether a magnet has a net moment or is an antiferromagnet in 82 of 96, made strong magnets' net moments 14% too large on average, and gave moments to 13 of 22 that have no magnetic order."}, "notes": ["The moments are spins alone, and a site's is that within a sphere whose radius is about 0.4 of its atom's shortest bond.", "The polarisation is averaged over about 0.1 eV.", "Moments that are too large can reverse the polarisation's sign, as they do in iron.", "In our tests r²SCAN made most magnetic metals' net moments too large, a few by over half. A weak moment can be several times too large, and even a large one may not be real."], "caution": "Some of these results are doubtful; see the notes after them.", "values": {"magnetic_order": "ferromagnetic", "kind_of_order_is_decided_in_this_method": true, "net_moment_μB_per_formula_unit": 0.76, "magnetisation_T": 0.23, "site_moments_μB": {"Nb": 0.05, "Co": 0.74}, "spin_polarisation_at_fermi_level_percent": 17, "list_of_orders": [{"order": "parallel spins", "energy_meV_per_magnetic_atom": 0}, {"order": "spins opposed in none of the Co–Co pairs at 2.66 Å and all at 6.55 Å (0.7 μB on only half of the Co)", "energy_meV_per_magnetic_atom": 21}, {"order": "spins opposed in none of the Co–Co pairs at 2.66 Å, all at 4.00 Å and none at 6.55 Å (0.6 μB on Co)", "energy_meV_per_magnetic_atom": 22}, {"order": "spins opposed in none of the Co–Co pairs at 2.66 Å, half at 4.00 Å and all at 6.55 Å", "energy_meV_per_magnetic_atom": 22}]}, "structure": {"cell": {"a": 6.11, "b": 3.578, "c": 6.951}, "sites": [["Nb", "4c", 0.0218, 0.25, 0.1724], ["Co", "4c", 0.1436, 0.25, 0.5644], ["P", "4c", 0.2803, 0.25, 0.881]], "relaxed_in": "r²SCAN", "starting_structure": "a calculated one from the Materials Project"}, "ground_state": {"method": "r²SCAN", "program": "dft", "energy_above_hull_meV_per_atom": 0}, "notes_on_the_results": {"notes": ["By their coarse meshes of k-points, the list's energies can be several meV off.", "This is the lowest state found from 14 collinear starts. The list's distances and energies, per Co, are from rougher runs with fewer k-points, on the structure relaxed from parallel spins. With the two compared states relaxed and with the full k-points, the best other state lies 18.6 meV per Co higher. The list leaves out further states, from +38 up."]}}